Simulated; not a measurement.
{"formula": "K2As", "space_group": "R-3m", "property": "spin–orbit splittings at the band edges", "method": {"name": "r²SCAN with spin–orbit coupling", "program": "dft", "known_error": "In our tests on 11 semiconductors with no atom heavier than tellurium, r²SCAN's split-off energies were typically 5% under the measured ones (in Carrier and Wei, arXiv:cond-mat/0403409), while its gaps are usually too narrow, and its spin splittings have had only one test against measurement (Sakano et al., arXiv:1205.3005)."}, "notes": ["The bands, and so the gap, were made self-consistent with spin–orbit coupling, with no atom moved.", "The crystal has an inversion, which with time reversal keeps every level twofold, so no band's spins are split.", "Coordinates of k are in the reciprocal axes of the conventional cell."], "caution": "The crystal's structure or ground state is in some doubt; see the notes after the results.", "values": {"r²SCAN_gap_without_the_coupling_eV": 0.26, "r²SCAN_gap_with_the_coupling_eV": 0.19, "valence_top_at": "Γ", "conduction_bottom_at": "zone-boundary point k = (0, 0, 1.5)", "valence_spin_splitting_meV": 0, "valence_spin_splitting_coefficient_α_eV_Å": 0, "conduction_spin_splitting_meV": 0, "conduction_spin_splitting_coefficient_α_eV_Å": 0}, "structure": {"cell": {"a": 5.578, "c": 21.969}, "sites": [["K", "6c", 0, 0, 0.1416], ["K", "6c", 0, 0, 0.2963], ["As", "6c", 0, 0, 0.4415]], "relaxed_in": "r²SCAN+rVV10", "starting_structure": "a calculated one from the Alexandria database"}, "ground_state": {"method": "r²SCAN+rVV10", "program": "dft", "energy_above_hull_meV_per_atom": 21, "magnetic_order": "none"}, "notes_on_the_results": {"notes": ["Without the coupling, neither edge is a threefold level that lies clear of the other bands, so no split-off energy is given.", "The remaining notes are on the crystal's structure and ground state.", "In r²SCAN+rVV10, a gap as narrow as this crystal's is often half the real one, or less."]}, "run_times": {"this_property": ["r²SCAN single point, 2 runs (6 atoms): 6 s (4×4×4 k-mesh) and 7 s (196 k-points) on 4 vCPUs (Intel Xeon).", "r²SCAN single point with band energies, 2 runs (6 atoms, 196 k-points): 8 s (bands at 18 k-points) and 21 s (bands at 90 k-points) on 4 vCPUs (Intel Xeon).", "r²SCAN+SOC single point with band energies (6 atoms, 108 k-points, with a search for the band edges over many further k-points): 9 s on 16 vCPUs (Intel Xeon).", "Together these used 5.2 vCPU-minutes."]}}